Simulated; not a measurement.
{"formula": "Rb2U(PO4)2", "space_group": "P-3", "property": "band gap", "method": {"name": "HSE06, without phonons or spin–orbit coupling", "program": "dft", "known_error": "We have no test on such magnets, and in our tests on four magnetic dioxides of actinides HSE06 missed the measured gap by 0.3 eV on average."}, "notes": ["The least direct gap is taken within one spin.", "Spin–orbit coupling, which is left out, splits a partly filled f shell, and may change this gap markedly.", "The remaining notes are on the crystal's structure and ground state.", "The ground state's moments on uranium are the spins alone, without the orbital moments that spin–orbit coupling brings. The real moments on uranium, and their order, may be quite different, or they may vanish.", "r²SCAN+U can choose the wrong magnetic order, or give one to a crystal that really has none."], "caution": "The crystal's structure or ground state is in some doubt; see the notes after the results.", "structure": {"cell": {"a": 5.388, "c": 9.553}, "sites": [["Rb", "2d", "1/3", "2/3", 0.3524], ["U", "1a", 0, 0, 0], ["P", "2d", "1/3", "2/3", 0.8028], ["O", "2d", "1/3", "2/3", 0.6446], ["O", "6g", 0.0932, 0.3749, 0.86]], "relaxed_in": "r²SCAN+U (U = 1 eV on uranium)", "starting_structure": "a guess, made by putting other elements into another crystal's structure, and relaxing or resizing it with learned potentials"}, "values": {"band_gap_eV": 3.46, "gap_type": "indirect", "valence_top_at": "A", "conduction_bottom_at": "L", "least_direct_gap_eV": 3.52, "least_direct_gap_at": "L", "band_gap_with_spin_orbit_eV": null, "sizes_of_the_largest_moments_within_atomic_spheres_μB": {"U": 1.7}}, "ground_state": {"method": "r²SCAN+U", "program": "dft", "energy_above_hull_meV_per_atom": 0, "band_gap_eV": 1.96, "band_gap_with_spin_orbit_eV": 1.85, "magnetic_order": "ferromagnetic", "kind_of_order_is_decided_in_this_method": false}, "notes_on_the_results": {"notes": ["Both edges belong to the majority spin.", "HSE06 with spin–orbit coupling isn't set up here for magnets. The change that the coupling makes in r²SCAN+U would leave a gap of 3.35 eV, but what it does to this partly filled shell there needn't hold in HSE06.", "The remaining notes are on the crystal's structure and ground state.", "The magnetic order is undecided, since the lowest states are too close to rank with confidence.", "An order of the f orbitals strains the crystal by up to 0.9% and shifts atoms by up to 0.03 Å, which is averaged out in the structure that is given."]}, "run_times": {"this_property": ["HSE06 single point with band energies, 2 runs (13 atoms, 32 k-points, bands at 5 k-points, spin-polarised): 6.1 to 9.0 min each on 16 vCPUs (Intel Xeon).", "PBEsol+U single point, 2 runs (13 atoms, 12 k-points, spin-polarised): 14 s to 2.4 min each on 4 vCPUs (Intel Xeon).", "PBEsol+U search for the lowest filling of the orbitals (13 atoms, 12 k-points, spin-polarised, light settings): 2.1 min on 4 vCPUs (Intel Xeon).", "Together these used 4.3 vCPU-hours."]}}